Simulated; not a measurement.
{"formula": "AuSiTe", "space_group": "C2/m", "property": "Mössbauer parameters", "of": {"nucleus": "197Au"}, "method": {"name": "r²SCAN+rVV10", "program": "dft", "known_error": "Those of linear gold(I) were 11 to 38% too small, and those of square-planar gold(III) up to 1.9 mm/s off, most of all where the measured one is near zero."}, "notes": ["Spin–orbit coupling is left out, which can move the gradients at and beside Au and Te. In our tests it moved some heavy elements' by next to nothing, and Bi's in Bi₂Se₃ by over half.", "Where the asymmetry is near 1, the signs and Vzz's axis say little.", "The line was fitted to shifts from −1.47 to +2.45 mm/s, so one outside that range may be further off."], "structure": {"cell": {"a": 11.581, "b": 3.179, "c": 9.44, "beta": 123.65}, "sites": [["Au", "4i", 0.2193, 0, 0.3363], ["Si", "4i", 0.1121, 0, 0.6222], ["Te", "4i", 0.0643, 0, 0.8568]], "relaxed_in": "r²SCAN+rVV10", "starting_structure": "a calculated one from the Alexandria database"}, "values": {"sites": {"Au": {"isomer_shift_mm_per_s": null, "quadrupole_splitting_mm_per_s": -3.53, "Vzz_1e21_V_per_m2": -29.2, "asymmetry": 0.95, "Vzz_axis": "at 44° to its shortest bond (to Si)"}}}, "ground_state": {"method": "r²SCAN+rVV10", "program": "dft", "energy_above_hull_meV_per_atom": 64, "magnetic_order": "none"}, "notes_on_the_results": {"notes": ["The parameters are for atoms at rest. Velocities are for the γ ray of 77.3 keV. The splitting has the sign of eQVzz, for the ground level's tabulated quadrupole moment Q of +547 mb (Stone, IAEA, INDC(NDS)-0833, 2021).", "At Au the isomer shift comes out as +3.20 mm/s.", "By Löwdin's projections in the DFT code, Au's d orbitals hold 9.63 electrons, and dxy + dx²−y² − (dxz + dyz)/2 − dz² is +0.10, with z along the axis of Vzz. These counts move charge from anions to cations, so they compare only between sites with like neighbours, and to about 0.03 electron. A positive imbalance makes Vzz more positive, but uneven p orbitals, which aren't counted, often outweigh it.", "The isomer shift is against a source in Pt, from the density at the nucleus by a straight line that is fitted to the measured shifts of 12 sites. It misses those by nearly a fifth of their range, so the shift isn't given as a value."]}, "run_times": {"this_property": ["r²SCAN+rVV10 single point with electric field gradients (6 atoms, 2,904 k-points): 3.0 min on 4 vCPUs (Intel Xeon).", "r²SCAN+rVV10 single point with electric field gradients on a coarser k-mesh as a check (6 atoms, 1,323 k-points): 89 s on 4 vCPUs (Intel Xeon).", "r²SCAN+rVV10 single point (6 atoms, 675 k-points): 10 s on 16 vCPUs (AMD EPYC).", "Together these used 21 vCPU-minutes."]}}